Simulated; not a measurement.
{"formula": "CaYSbO", "space_group": "P4/nmm", "property": "band gap", "method": {"name": "HSE06, without phonons or spin–orbit coupling, but for the values that name the coupling", "program": "dft", "known_error": "In our tests HSE06 closed several narrow gaps, of up to 0.3 eV, and an optical one of 0.75 eV. A zero can also be false where the real crystal has a lower symmetry."}, "notes": ["The calculation keeps the crystal's symmetry, so it could miss a gap that needs orbitals or charges to order, or atoms to pair."], "caution": "The crystal's structure or ground state is in some doubt; see the notes after the results.", "structure": {"origin_choice": 2, "cell": {"a": 4.527, "c": 8.782}, "sites": [["Ca", "2c", 0.25, 0.25, 0.3392], ["Y", "2a", 0.75, 0.25, 0], ["Sb", "2c", 0.25, 0.25, 0.7104], ["O", "2c", 0.25, 0.25, 0.0711]], "relaxed_in": "r²SCAN", "starting_structure": "a calculated one from the Alexandria database"}, "values": {"band_gap_eV": 0.0, "band_gap_with_spin_orbit_eV": 0.0}, "ground_state": {"method": "r²SCAN", "program": "dft", "energy_above_hull_meV_per_atom": 75, "band_gap_eV": 0.0, "band_gap_with_spin_orbit_eV": 0.0, "magnetic_order": "none"}, "notes_on_the_results": {"notes": ["The valence and conduction bands overlap, by at least 0.11 eV.", "When HSE06 is made self-consistent with spin–orbit coupling, any gap is still under 0.05 eV.", "The remaining notes are on the crystal's structure and ground state.", "The ground state's bands, in r²SCAN, touch or overlap only slightly, and that functional can close a real gap.", "Spin–orbit coupling takes the ground state's density of states at the Fermi level from 0.10 to 0.07 per eV per atom."]}, "run_times": {"this_property": ["HSE06 single point with band energies (8 atoms, 72 k-points, bands at 7 k-points): 54 s on 16 vCPUs (Intel Xeon).", "HSE06+SOC single point with band energies, 2 runs (8 atoms, 72 k-points): 3.4 min (bands at 6 k-points) and 3.7 min (bands at 2 k-points) on 16 vCPUs (Intel Xeon).", "Together these used 2.1 vCPU-hours."]}}